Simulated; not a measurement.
{"formula": "Li2In2SiS6", "space_group": "Cc", "property": "relaxed structure and ground state", "method": {"name": "AM05", "program": "VASP 6.6.1", "in_general": "The crystal is relaxed with density functional theory in VASP, a plane-wave PAW code, using AM05, a GGA functional, with spin. DFT starts from a learned potential's guess (PET-MAD or PET-OMat) where that lies near the starting structure, and from the starting structure too where the guess goes far. A few collinear magnetic orders are tried wherever a moment survives, and the relaxation keeps the starting symmetry unless such an order lowers it. All this is at 0 K, for perfectly ordered crystals, without zero-point energy, spin–orbit coupling, a Hubbard U or long-range dispersion forces. VASP gives the energies, forces and stresses, and our own optimiser moves the atoms and the cell, with the stress corrected for the finite cutoff."}, "values": {"volume_Å3_per_atom": 22.31, "density_g_per_cm3": 3.14, "band_gap_eV": 2.23, "least_direct_gap_eV": 2.23, "magnetic_order": "none"}, "structure": {"cell": {"a": 12.133, "b": 7.107, "c": 12.112, "beta": 109.96}, "sites": [["Li", "4a", 0, 0.1004, 0], ["Li", "4a", 0.2099, 0.2984, 0.6608], ["In", "4a", 0.0217, 0.4038, 0.3097], ["In", "4a", 0.3452, 0.0685, 0.0055], ["Si", "4a", 0.275, 0.2285, 0.2491], ["S", "4a", 0.0166, 0.2556, 0.4921], ["S", "4a", 0.2013, 0.2548, 0.0638], ["S", "4a", 0.208, 0.0187, 0.8003], ["S", "4a", 0.2273, 0.4726, 0.3247], ["S", "4a", 0.3964, 0.2279, 0.6194], ["S", "4a", 0.4605, 0.2421, 0.3051]], "relaxed_in": "AM05", "starting_structure": "a measured one from the Crystallography Open Database", "before_relaxation": {"space_group": "Cc", "cell": {"a": 12.074, "b": 7.022, "c": 12.08, "beta": 110.06}, "sites": [["Li", "4a", 0, 0.0979, 0], ["Li", "4a", 0.2106, 0.3069, 0.6538], ["In", "4a", 0.0235, 0.402, 0.3089], ["In", "4a", 0.3443, 0.0703, 0.0039], ["Si", "4a", 0.2761, 0.2326, 0.2491], ["S", "4a", 0.0171, 0.2553, 0.4912], ["S", "4a", 0.2023, 0.2611, 0.0637], ["S", "4a", 0.2066, 0.0141, 0.7994], ["S", "4a", 0.2287, 0.4776, 0.3252], ["S", "4a", 0.397, 0.2287, 0.6183], ["S", "4a", 0.4616, 0.2431, 0.3035]]}}, "measured": ["Measured at an unlisted temperature: a = 12.074 Å, b = 7.022 Å, c = 12.080 Å and β = 110.06° (Yin et al., Inorganic Chemistry, 2012; COD 4329223). The relaxed volume is 2.0% larger. In the measured cell, the relaxed fractional coordinates put every atom within 0.10 Å of its measured place."], "notes_on_the_results": {"notes": ["Relaxed Li₂In₂SiS₆: space group Cc, 22 atoms in the primitive cell, 22.31 Å³ per atom, 3.14 g/cm³", "Neighbours: Li1 and Li2 have 4 S at 2.51 to 2.61 Å [LiS₄, with angles of 87 to 124°]. In1 and In2 have 4 S at 2.47 to 2.51 Å [InS₄ tetrahedron, angles 94 to 119°]. Si has 4 S (3 at 2.12 and 1 at 2.13 Å) [SiS₄ tetrahedron, angles 104 to 115°]. S1 and S5 have 2 In at 2.47 to 2.48 Å and 2 Li at 2.53 to 2.55 Å. S2, S3, S4 and S6 have 1 Si at 2.12 to 2.13 Å, 1 In at 2.48 to 2.51 Å and 1 Li at 2.51 to 2.61 Å. The shortest In–Si distance is 3.53 Å, Li–Si 3.53 Å, In–In 3.70 Å, Li–In 3.83 Å and Li–Li 3.86 Å.", "DFT ends in this structure both from the starting structure and from a learned potential's guess.", "Elemental S couldn't be calculated in AM05, so there is no formation energy.", "Magnetism: no moments survive from a start with parallel spins.", "Band gap (AM05): 2.23 eV, direct, at Γ."]}, "run_times": {"this_calculation": ["The learned potential PET-MAD, first guess at the structure, which DFT may not use (22 atoms): 13 s on 4 vCPUs (AMD EPYC).", "VASP, AM05 single point, 3 runs (22 atoms): from 52 s (15 k-points, spin-polarised, light settings) to 1.9 min (50 k-points) on 32 vCPUs, summing to 4.3 min.", "The learned potential PET-OMat, finite-difference Hessian to precondition DFT's relaxation, 2 runs (22 atoms): 12 to 14 s each on 4 vCPUs (AMD EPYC).", "VASP, AM05 relaxation, 2 runs (22 atoms): 2.9 min (9 k-points, 5 steps) and 3.1 min (15 k-points, 4 steps) on 32 vCPUs.", "VASP, AM05 single point with band energies (22 atoms, 24 k-points, bands at 59 k-points): 5.2 min on 32 vCPUs (AMD EPYC).", "Together these used 8.3 vCPU-hours."]}}